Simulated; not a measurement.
{"formula": "ScZrMoO6", "space_group": "P4_2nm", "property": "magnetic ordering temperature, exchange couplings and magnons", "method": {"name": "r²SCAN+U (U = 2.7 eV on Mo) fit to collinear orders' energies, with a classical Monte Carlo", "program": "The DFT code and UppASD 6.0.2", "known_error": "On oxides and fluorides with a U it was mostly too low, and came within a quarter of the measured ordering temperature for 7 of 9 in our first test but only 1 of 11 in a second, where it gave 0.1 to 2 times the measured one, and it was far too high for a ferromagnetic iodide."}, "notes": ["These values belong to the calculated collinear order, which may well not be the real one, and another order would have others.", "The couplings are from the energies of collinear orders, with the relaxed crystal held. 12 runs were made, in cells of up to 36 atoms. The k-meshes have 24 to 75 points.", "The model leaves out anisotropy, which can hold a collinear order against a small gain.", "The Curie–Weiss temperature is much rougher than an ordering temperature, and can have the wrong sign where couplings compete.", "A coupling's neighbours are the number of such pairs that an atom of its first site has, on average.", "With the same couplings, quantum spins S would have mean-field and Curie–Weiss temperatures (S + 1)/S times as large as these classical ones.", "With a U the couplings and magnons may still be too strong. Classical spins order too low, which can hide that in the temperature.", "The remaining notes are on the crystal's structure and ground state.", "The gap in r²SCAN+U may be too narrow, but a U on Mo or W can also open a gap in a crystal that is really a metal.", "r²SCAN+U can choose the wrong magnetic order, or give one to a crystal that really has none.", "A U can give moments to a compound with one d electron that really has none, as it does the metal SrVO₃, and VO₂, whose ions really pair."], "caution": "Some of these results are doubtful; see the notes after them.", "structure": {"cell": {"a": 4.751, "c": 9.599}, "sites": [["Sc", "2a", 0, 0, 0], ["Zr", "2a", 0, 0, 0.3408], ["Mo", "2a", 0, 0, 0.6703], ["O", "4c", 0.1926, 0.1926, 0.8297], ["O", "4c", 0.1921, 0.1921, 0.509], ["O", "4c", 0.2143, 0.2143, 0.1713]], "relaxed_in": "r²SCAN+U (U = 2.7 eV on Mo)", "starting_structure": "a calculated one from the Alexandria database"}, "values": {"neel_temperature_K": null, "mean_field_temperature_K": null, "curie_weiss_temperature_K": -2.9, "model_keeps_the_order": false, "magnon_bandwidth_meV": null, "mean_spins_with_what_they_induce_μB": {"Mo": 1.0}, "chief_couplings": [{"pair": "Mo–Mo", "distance_Å": 4.75, "neighbours": 4, "spins": "half opposed", "J_meV": 0.09}, {"pair": "Mo–Mo", "distance_Å": 5.86, "neighbours": 8, "spins": "half opposed", "J_meV": 0.11}, {"pair": "Mo–Mo", "distance_Å": 6.72, "neighbours": 2, "spins": "opposed", "J_meV": -1.0}]}, "ground_state": {"method": "r²SCAN+U", "program": "dft", "energy_above_hull_meV_per_atom": 57, "magnetic_order": "antiferromagnetic"}, "notes_on_the_results": {"notes": ["They are fitted to E = −Σ J e·e over pairs of unit vectors, so a positive J favours parallel spins. There are 4 couplings, out to 6.7 Å, which take in those of longer bonds. The fit has no separate term for one bond within that reach, at 6.72 Å, so its coupling is either missing or taken in by others. The fit misses the energies by 0.00 meV per spin, where those energies span 2.3 meV per spin.", "All of one atom's couplings add up to: Mo +2.00 meV. In such a sum each counts as positive where it favours this order. In the model, parallel spins lie 1.4 meV per spin above this order, with the structure held.", "Cooled in UppASD, the model ends in a spiral or canted state, 0.03 meV per spin below this order. That gain is 2.5% of the cooled state's energy. In that state the Mo–Mo pairs at 5.86 Å that are opposed in this order have a mean cosine of +0.11, and the Mo–Mo pairs at 5.86 Å that are parallel in this order have a mean cosine of +0.11.", "In a classical Monte Carlo (UppASD) the cooled state orders at 1.0 K, against 7.9 K in mean field. Since that state isn't the collinear order that was calculated, neither of its temperatures is given as a value. In one direction its order has next to no stiffness, since its layers or chains are hardly coupled or since couplings cancel, and a lone layer or chain of such spins never quite orders. So the Monte Carlo's figure is only an estimate: the temperature at which the order spreads across the finite sample that was simulated, or across one of its layers. Whether and where the real crystal orders would depend on its anisotropy and on quantum fluctuations, which are left out."]}, "run_times": {"this_property": ["r²SCAN+U single point, 4 runs (36 atoms, spin-polarised): from 19 s (36 k-points) to 24 s (24 k-points) on 16 vCPUs (AMD EPYC), summing to 84 s.", "r²SCAN+U single point, 8 runs (spin-polarised): from 22 s (18 atoms, 75 k-points) to 54 s (36 atoms, 36 k-points) on 4 vCPUs (AMD EPYC), summing to 5.5 min.", "UppASD, classical Heisenberg Monte Carlo temperature scan with the model's ground state (4 spins and 28 couplings per cell, supercells of some thousands of spins): 52 s on 16 vCPUs (AMD EPYC).", "Together these used 58 vCPU-minutes."]}}